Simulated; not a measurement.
{"formula": "Pb4Sn3WO13", "space_group": "R3m", "property": "electric field gradients and quadrupole couplings", "method": {"name": "r²SCAN", "program": "dft", "known_error": "In our tests on 74 crystals, 83 quadrupole couplings of various elements lay typically 10% from the measured ones, and within 25% four times in five, though small ones can be far off."}, "notes": ["The gradients are for atoms at rest. Vzz is the tensor's principal value of largest size. A coupling is the size of eQVzz/h, for the isotope's tabulated quadrupole moment Q (Stone, IAEA, INDC(NDS)-0833, 2021). A site's number counts its element's sites in the structure's order.", "Spin–orbit coupling is left out, which can move the gradients at and beside Pb, Sn and W. In our tests it moved some heavy elements' by next to nothing, and Bi's in Bi₂Se₃ by over half.", "The remaining notes are on the crystal's structure and ground state.", "The gap in r²SCAN is typically 20 to 30% too narrow, by our tests.", "With spin–orbit coupling a gap in r²SCAN is usually too narrow, so it needn't be nearer the real one than the gap without."], "caution": "Some of these results are doubtful; see the notes after them.", "structure": {"cell": {"a": 7.476, "c": 18.558}, "sites": [["Pb", "3a", 0, 0, 0], ["Pb", "9b", 0.1662, 0.8338, 0.8345], ["Sn", "9b", 0.1675, 0.8325, 0.3298], ["W", "3a", 0, 0, 0.4944], ["O", "3a", 0, 0, 0.1289], ["O", "9b", 0.1217, 0.8783, 0.4382], ["O", "9b", 0.1348, 0.8652, 0.6915], ["O", "9b", 0.2017, 0.7983, 0.9686], ["O", "9b", 0.2092, 0.7908, 0.2202]], "relaxed_in": "r²SCAN", "starting_structure": "a guess, made by putting other elements into another crystal's structure, and relaxing or resizing it with learned potentials"}, "values": {"sites": {"Pb1": {"Vzz_1e21_V_per_m2": -0.24, "asymmetry": 0.0}, "Pb2": {"Vzz_1e21_V_per_m2": 26.1, "asymmetry": 0.87}, "Sn": {"Vzz_1e21_V_per_m2": 10.6, "asymmetry": 0.16}, "W": {"Vzz_1e21_V_per_m2": 3.7, "asymmetry": 0.0}, "O1": {"Vzz_1e21_V_per_m2": -1.44, "asymmetry": 0.0, "Vzz_axis": "along c (towards a neighbouring Pb)", "isotope": "17O", "quadrupole_coupling_size_MHz": 0.893, "highest_NQR_line_MHz": 0.268}, "O2": {"Vzz_1e21_V_per_m2": 3.73, "asymmetry": 0.26, "Vzz_axis": "towards a neighbouring Sn", "isotope": "17O", "quadrupole_coupling_size_MHz": 2.31, "highest_NQR_line_MHz": 0.683}, "O3": {"Vzz_1e21_V_per_m2": -6.62, "asymmetry": 0.9, "Vzz_axis": "at 90° to its shortest bond (to Sn)", "isotope": "17O", "quadrupole_coupling_size_MHz": 4.1, "highest_NQR_line_MHz": 1.1}, "O4": {"Vzz_1e21_V_per_m2": 6.39, "asymmetry": 0.84, "Vzz_axis": "at right angles to c", "isotope": "17O", "quadrupole_coupling_size_MHz": 3.95, "highest_NQR_line_MHz": 1.07}, "O5": {"Vzz_1e21_V_per_m2": 3.33, "asymmetry": 0.57, "Vzz_axis": "towards a neighbouring Sn", "isotope": "17O", "quadrupole_coupling_size_MHz": 2.06, "highest_NQR_line_MHz": 0.585}}}, "ground_state": {"method": "r²SCAN", "program": "dft", "energy_above_hull_meV_per_atom": 0, "magnetic_order": "none"}, "notes_on_the_results": {"notes": ["By Löwdin's projections, O2's p orbital along the axis of Vzz holds 1.59 electrons, and the two across it 1.69 each on average; O3's p orbital along the axis of Vzz holds 1.80 electrons, and the two across it 1.63 each on average; O4's p orbital along the axis of Vzz holds 1.58 electrons, and the two across it 1.75 each on average. These counts move charge from anions to cations, so they compare only between sites with like neighbours, and to about 0.03 electron. In our tests an imbalance of under 0.2 electron followed the gradient poorly.", "We haven't compared a gradient at Pb1, Pb2 and W with measurement, so the known error doesn't cover it.", "Where the asymmetry is near 1, Vzz's sign and axis say little."]}, "run_times": {"this_property": ["r²SCAN single point with electric field gradients (21 atoms, 5×5×5 k-mesh): 26 s on 4 vCPUs (Intel Xeon).", "r²SCAN single point (21 atoms, 5×5×5 k-mesh): 48 s on 4 vCPUs (Intel Xeon).", "Together these used 4.9 vCPU-minutes."]}}